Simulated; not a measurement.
{"formula": "Y3CuO6", "space_group": "P-1", "property": "point defect", "of": {"defect": "Zr on Y's site", "site": ["Y", "1a", 0, 0, 0]}, "method": {"name": "HSE06 supercell at one k-point, with the atoms held where r²SCAN left them after a search in PBEsol, and corrected for its size", "program": "VASP 6.6.1, with our DFT code for the band gap and the permittivities, and pydefect 0.10.1 for the correction", "known_error": "Twenty donors' levels were 0.13 eV from measured ones on average, but the eight deeper than 0.1 eV were 0.3 off and the worst 1.2."}, "notes": ["Charges from +1 to −1 were calculated, in a supercell of 60 atoms whose images lie 9.9 Å apart. There, at one mean-value k-point, away from Γ, VASP relaxed eleven defect structures with PBEsol, and then, with r²SCAN, the best at each charge that the defect held. A relaxation stops, often at its first step in the second functional, once it is predicted to gain under 4 meV more in the first or 8 meV in the second, and that gain is counted. One that runs out of steps may have up to 50 meV left. The size correction (after Kumagai and Oba) uses a static permittivity of 12 to 21 by axis. Of two sites it is on the one that is lowest at a charge of +1, by 0.09 eV in PBEsol. Its other charges were started only there, and on another site its levels may differ.", "Only the nearest neighbours are listed, so longer bonds may be left out.", "The remaining notes are on the crystal's structure and ground state.", "In our tests on oxides and fluorides of Cu or Ag that is beyond divalent, the gap in r²SCAN was typically 45 to 65% narrower than HSE06's, which may itself be too wide."], "caution": "Some of these results are doubtful; see the notes after them.", "values": {"host_band_gap_eV": 2.26, "stable_charges": [1, 0], "further_charges_may_be_stable": true, "transition_levels": [{"charges": "+1/0", "above_valence_band_eV": 1.17, "below_conduction_band_eV": 1.08}]}, "structure": {"cell": {"a": 3.579, "b": 5.394, "c": 6.826, "alpha": 91.11, "beta": 102.29, "gamma": 91.53}, "sites": [["Y", "1a", 0, 0, 0], ["Y", "2i", 0.3908, 0.468, 0.73], ["Cu", "1b", 0, 0, 0.5], ["O", "2i", 0.1236, 0.8049, 0.302], ["O", "2i", 0.1499, 0.2904, 0.388], ["O", "2i", 0.4798, 0.7428, 0.9788]], "relaxed_in": "r²SCAN", "starting_structure": "a calculated one from the Open Quantum Materials Database"}, "ground_state": {"method": "r²SCAN", "program": "our DFT code", "energy_above_hull_meV_per_atom": 20, "magnetic_order": "none"}, "notes_on_the_results": {"notes": ["VASP then ran HSE06 on two of the defect's structures and on the perfect cell, with the atoms held. Those are the states that were stable in r²SCAN or might become so, with any other spin that lay lowest in PBEsol but that neither of the two could hold, and the hybrid hasn't tested any other charge. The valence-band top is the perfect cell's highest level, moved by r²SCAN's step from its k-point to the true top, and the gap of 2.3 eV is HSE06's by our DFT code.", "As the Fermi level rises through the gap, the defect's charge goes from +1 to 0. (+1/0) lies 1.17 eV above the valence-band top and 1.08 eV below the conduction-band bottom. No negative state was found to be stable in the gap (but no starting structure put a second electron into the first one's distortion).", "Counting from the valence-band top, the study from r²SCAN's energies, in the same gap, has (+1/0) at 1.52 eV. That study's energy at a charge of 0 isn't plain r²SCAN's, whose self-interaction tends to spread a carrier. The trapped electron's energy is taken from its orbital, as calculated in the same structure without that carrier. Not all of that study's levels are settled.", "At a charge of +1, it has 6 O at 2.11 to 2.19 Å, where Y had 6 O at 2.26 to 2.30 Å. At a charge of 0, with one unpaired electron and 66% of the atoms' spin on one Cu, it has 6 O at 2.10 to 2.19 Å, where Y had 6 O at 2.26 to 2.30 Å.", "With self-interaction taken out, the study in r²SCAN traps an electron 0.74 eV from the conduction-band bottom, at a charge of 0. Methods can differ by half an eV or more on such a carrier, even on one structure.", "Where Zr has a partly filled d or f shell, its levels are less sure, since its structures and spins come from semilocal functionals, and a hybrid too can misplace such a shell. At a charge of −1 the extra electrons spread widely from each of the search's usual starting structures that settled in PBEsol, whose conduction band lies too low. So four distorted starting structures were relaxed again at a k-point where that band lies 0.23 eV higher. None gave a settled structure with those electrons localised in the gap. A DX centre isn't ruled out."]}, "run_times": {"this_property": ["Our DFT code, r²SCAN single point (10 atoms, 84 k-points): 9 s on 4 vCPUs (AMD EPYC).", "Our DFT code, HSE06 single point with band energies (10 atoms, 128 k-points, bands at 1 k-point): 2.6 min on 16 vCPUs (AMD EPYC).", "Our DFT code, r²SCAN single point with band energies (10 atoms, 144 k-points, bands at 4 k-points): 10 s on 4 vCPUs (AMD EPYC).", "Our DFT code, r²SCAN DFPT Γ-point phonons, permittivity and Born charges with their ground state (10 atoms, 192 k-points, further k-points of its own for the field's response): 38 s on 16 vCPUs (Intel Xeon).", "pydefect, finite-size charge corrections, 17 runs: 2 to 4 s each on 4 vCPUs, summing to 45 s.", "Its runs, timed or not, include those on the perfect crystal, and the semilocal search for the defect's structures."]}}